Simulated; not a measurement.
{"formula": "C8H7NO3S", "space_group": "P2_1/m", "property": "effective masses", "method": {"name": "r²SCAN+rVV10 without spin–orbit coupling or phonons, as the bare bands' conductivity masses, averaged over each edge's carriers at 300 K", "program": "The DFT code and BoltzTraP2 26.3.1"}, "notes": ["A carrier's mass is the harmonic mean over directions.", "The distance to the next band is the least at one k-point, among the states within 0.1 eV of the edge.", "A density-of-states mass gives the effective density of states at 300 K, and can lie under the conductivity mass where a band isn't parabolic.", "Coordinates of k are in the reciprocal axes of the conventional cell.", "The remaining notes are on the crystal's structure and ground state.", "In a crystal of molecules, the gap in r²SCAN+rVV10 was typically 35 to 45% narrower than by G₀W₀ in our tests."], "structure": {"cell": {"a": 7.299, "b": 6.563, "c": 8.666, "beta": 103.14}, "sites": [["C", "2e", 0.0682, 0.25, 0.0297], ["C", "2e", 0.0652, 0.25, 0.1891], ["C", "2e", 0.2392, 0.25, 0.984], ["C", "2e", 0.2369, 0.25, 0.2996], ["C", "2e", 0.4108, 0.25, 0.0912], ["C", "2e", 0.4061, 0.25, 0.2512], ["C", "2e", 0.8399, 0.25, 0.5989], ["C", "2e", 0.9028, 0.25, 0.8947], ["H", "2e", 0.2398, 0.25, 0.4253], ["H", "2e", 0.5425, 0.25, 0.0536], ["H", "2e", 0.538, 0.25, 0.3384], ["H", "2e", 0.6971, 0.25, 0.6176], ["H", "2e", 0.932, 0.25, 0.2244], ["H", "4f", 0.139, 0.614, 0.4673], ["O", "2e", 0.738, 0.25, 0.9001], ["O", "4f", 0.2549, 0.0632, 0.7135], ["N", "2e", 0.9644, 0.25, 0.755], ["S", "2e", 0.1985, 0.25, 0.7765]], "relaxed_in": "r²SCAN+rVV10", "starting_structure": "a measured one from the Crystallography Open Database"}, "values": {"electron_mass_mₑ": 7.0, "electron_masses_by_direction_mₑ": {"at 3° from the normal to the bc plane": 5.4, "along b": 5.8, "at 3° from c": 14}, "electron_density_of_states_mass_mₑ": 5.9, "effective_density_of_conduction_states_at_300_K_per_cm3": 3.6e+20, "conduction_bottom_at": "zone-boundary point k = (0.5, 0, −0.5)", "distance_to_the_next_conduction_band_eV": 0.21, "hole_mass_mₑ": 5.9, "hole_masses_by_direction_mₑ": {"along b": 3.5, "normal to the ab plane": 6.2, "along a": 18}, "hole_density_of_states_mass_mₑ": 7.4, "effective_density_of_valence_states_at_300_K_per_cm3": 5e+20, "valence_top_at": "zone-boundary point k = (0.5, 0, 0)", "distance_to_the_next_valence_band_eV": 0.06}, "ground_state": {"method": "r²SCAN+rVV10", "program": "dft", "energy_above_hull_meV_per_atom": 262, "magnetic_order": "none"}, "notes_on_the_results": {"notes": ["The remaining notes are on the crystal's structure and ground state.", "Its volume ends 6% smaller than in the measured structure from which it began. The calculation leaves out thermal and zero-point expansion."], "on_the_method": {"known_error": "We have no test on crystals of molecules or on bands as narrow as its electrons' and holes', whose masses depend strongly on the functional, and whose real carriers often hop as small polarons."}}, "run_times": {"this_property": ["r²SCAN+rVV10 single point with band energies, 5 runs (40 atoms, 24 k-points): from 9 s (bands at 48 k-points) to 29 s (bands at 320 k-points) on 16 vCPUs (AMD EPYC), summing to 85 s.", "BoltzTraP2, band interpolation and Boltzmann transport (40 atoms, 8 bands, 397 irreducible k-points): 4 s on 4 vCPUs (AMD EPYC).", "Together these used 23 vCPU-minutes."]}}